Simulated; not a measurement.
{"formula": "NaBiWMoO8", "space_group": "I-4", "property": "band gap", "method": {"name": "HSE06, without phonons or spin–orbit coupling, but for the values that name the coupling", "program": "dft"}, "notes": ["The change that spin–orbit coupling makes to the gap is from HSE06 made self-consistent with it.", "Coordinates of k are in the reciprocal axes of the conventional cell."], "structure": {"cell": {"a": 5.267, "c": 11.419}, "sites": [["Na", "2a", 0, 0, 0], ["Bi", "2c", 0, 0.5, 0.25], ["W", "2d", 0, 0.5, 0.75], ["Mo", "2b", 0, 0, 0.5], ["O", "8g", 0.1485, 0.237, 0.4128], ["O", "8g", 0.1554, 0.7417, 0.8336]], "relaxed_in": "r²SCAN", "starting_structure": "a calculated one from the Open Quantum Materials Database"}, "values": {"band_gap_eV": 4.02, "gap_type": "indirect", "valence_top_at": "zone-boundary point k = (0.5, 0.5, 0.5)", "conduction_bottom_at": "Γ", "least_direct_gap_eV": 4.43, "least_direct_gap_at": "zone-boundary point k = (0.5, 0.5, 0.5)", "band_gap_with_spin_orbit_eV": 3.47, "least_direct_gap_with_spin_orbit_eV": 3.82}, "measured": ["Measured on NaBiMoWO8 (alloy, I41/a): band gap 3.24 eV (optical absorption)."], "ground_state": {"method": "r²SCAN", "program": "dft", "energy_above_hull_meV_per_atom": 1, "band_gap_eV": 3.23, "band_gap_with_spin_orbit_eV": 2.75, "magnetic_order": "none"}, "notes_on_the_results": {"on_the_method": {"known_error": "In our tests on 35 oxides of early transition metals to which it gave over 4 eV, HSE06's gap was always wider than the measured one, mostly an edge of absorption, by 1.0 eV on average."}}, "run_times": {"this_property": ["HSE06 single point with band energies, 2 runs (12 atoms, 32 k-points): 20 s (bands at 3 k-points) and 21 s (bands at 2 k-points) on 16 vCPUs (Intel Xeon).", "HSE06+SOC single point with band energies (12 atoms, 32 k-points, bands at 2 k-points): 2.0 min on 16 vCPUs (Intel Xeon).", "Together these used 42 vCPU-minutes."]}}